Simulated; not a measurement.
{"material": "β-In₀.₂₅Ga₁.₇₅O₃/β-Al₀.₂₅Ga₁.₇₅O₃ on β-Ga₂O₃(010)", "family": "junctions of β-Ga₂O₃'s alloys", "design": {"substrate": "beta-Ga2O3", "face": "010", "first": "beta-In0.25Ga1.75O3", "second": "beta-Al0.25Ga1.75O3"}, "junction": "β-In₀.₂₅Ga₁.₇₅O₃/β-Al₀.₂₅Ga₁.₇₅O₃ on β-Ga₂O₃(010)", "structure": "β-gallia", "substrate": "β-Ga₂O₃", "face": "(010)", "method": {"program": "dft", "version": "0.2.0 for most permittivities and relaxations of superlattices", "settings": "PAW at 520 eV. Each layer is relaxed in r²SCAN as a strained bulk crystal. Its band edges are those of a dielectric-dependent hybrid, which is PBE0 with its share of exact exchange set once to the inverse of the layer's electronic permittivity in r²SCAN. r²SCAN adds the shifts from a finer k-mesh and from spin–orbit coupling. The potentials at the atoms of an r²SCAN superlattice line up the two layers, whose middles are held while the interfaces relax, and the barriers are the mean of its two interfaces'."}, "check_against_measurements": {"summary": "The barrier for electrons was compared with 10 measured junctions of β-(Al,Ga)₂O₃ on β-Ga₂O₃ (Bhuiyan et al., 2020, 2021 and 2023; Wakabayashi et al., 2018), each a valence offset from photoemission plus measured gaps, with up to 52% Al, which was rounded to eighths. Its mean error was 0.07 eV in a value and 0.12 eV in a change between two junctions, but nine of the ten come from one laboratory and are uncertain by 0.15 to 0.2 eV, and four are on (100), which isn't offered here since its calculated value depends by up to 0.2 eV on where the alloy's cell is cut. The barrier for holes, on which the type of alignment rests, failed its check, and the face's effect, alloys with In or more Al, other substrates and the gaps are unchecked.", "properties": {"barrier for electrons": {"bar": "met", "least_change_taken_as_resolved": "0.2 eV"}}, "failed": {"barrier for holes": "an error in a change of 0.133 eV, against a bar of 0.06 and 0.125 for predicting no change"}}, "warnings": "An alloy is one small ordered cell, the interfaces are undoped, and the atoms don't vibrate. Whether a layer could be grown, or would relax its strain, separate or take another structure, is untested.", "definitions": "The barrier for electrons is the second layer's conduction edge less the first's, and that for holes is the first's valence edge less the second's. Of the four methods, the last is the result, and the only one that the check against measurements speaks of. The substrate only sets the lattice in the plane. Strain is positive under tension, against a lattice that in an alloy is interpolated linearly between calculated ones.", "barriers_from_the_first_layer_into_the_second_eV": {"r²SCAN": {"electrons": 0.42, "holes": -0.133}, "HSE06": {"electrons": 0.42, "holes": -0.127}, "dielectric-dependent hybrid": {"electrons": 0.458, "holes": -0.064}, "that hybrid with spin–orbit coupling": {"electrons": 0.458, "holes": -0.065}}, "calculated_alignment": "between straddling and staggered, as one barrier is under 0.1 eV", "layers": [{"material": "β-In₀.₂₅Ga₁.₇₅O₃", "is_an_ordered_model_of_an_alloy": true, "strains_along_the_cell_vectors_in_the_plane_percent": [-0.89, -1.46], "principal_strains_in_the_plane_percent": [-1.8, -0.75], "strain_along_the_growth_percent": 0.91, "mean_bonds_A": {"In–O": 2.131, "Ga–O": 2.003, "Ga–O in tetrahedra": 1.841}, "electronic_permittivity_r2scan": 3.8, "share_of_exact_exchange": 0.263, "orbitals_of_the_edges_r2scan": {"valence": {"O 2p": 0.984, "Ga 3d": 0.012}, "conduction": {"O 2s": 0.313, "O 2p": 0.016, "In 5s": 0.104, "Ga 4s": 0.558, "Ga 4p": 0.008}}, "gap_eV": {"r²SCAN": 2.866, "HSE06": 3.999, "dielectric-dependent hybrid": 4.845, "that hybrid with spin–orbit coupling": 4.846}, "structure_before_relaxing_A": {"symbols": ["O", "O", "O", "O", "O", "O", "O", "O", "O", "O", "O", "O", "In", "Ga", "Ga", "Ga", "Ga", "Ga", "Ga", "Ga"], "cell": [[5.809, 0.0, 0.0], [-2.925066, 11.899769, 0.0], [0.0, 0.0, 3.109887]], "positions": [[0.156354, 1.963462, 0.0], [2.764431, 2.05866, 0.0], [0.04208, 5.902285, 0.0], [2.841854, 5.997484, 0.0], [0.119503, 9.841109, 0.0], [2.72758, 9.936307, 0.0], [4.304387, 0.047599, 1.554943], [1.582036, 3.891225, 1.554943], [4.190113, 3.986423, 1.554943], [-1.306179, 7.913346, 1.554943], [1.301898, 8.008545, 1.554943], [-1.420453, 11.85217, 1.554943], [2.990452, 4.045922, 0.0], [-0.106518, 7.853848, 0.0], [1.356015, 1.903963, 1.554943], [1.527919, 9.995806, 1.554943], [4.354899, 1.070979, 0.0], [-1.470965, 10.82879, 0.0], [-0.008432, 4.878905, 1.554943], [2.892366, 7.020864, 1.554943]]}, "structure_after_relaxing_A": {"symbols": ["O", "O", "O", "O", "O", "O", "O", "O", "O", "O", "O", "O", "In", "Ga", "Ga", "Ga", "Ga", "Ga", "Ga", "Ga"], "cell": [[5.809, 0.0, 0.0], [-2.925066, 11.899769, 0.0], [0.0, 0.0, 3.114015]], "positions": [[0.124388, 1.845906, 0.0], [2.699925, 1.914198, 0.0], [0.081473, 5.960516, -0.0], [2.884806, 6.1848, -0.0], [0.124481, 9.860143, -0.0], [2.716073, 9.915965, 0.0], [4.298058, 0.012219, 1.557008], [1.491757, 3.828511, 1.557008], [4.354042, 3.953221, 1.557008], [-1.255547, 7.968567, 1.557008], [1.29488, 8.059449, 1.557008], [-1.4658, 11.780909, 1.557008], [2.986466, 4.070566, -0.0], [-0.081876, 7.893461, -0.0], [1.287049, 1.800405, 1.557008], [1.520232, 10.016515, 1.557008], [4.311477, 0.996902, 0.0], [-1.484358, 10.798468, 0.0], [0.034155, 4.96661, 1.557008], [2.917659, 7.170362, 1.557008]]}}, {"material": "β-Al₀.₂₅Ga₁.₇₅O₃", "is_an_ordered_model_of_an_alloy": true, "strains_along_the_cell_vectors_in_the_plane_percent": [0.41, 0.46], "principal_strains_in_the_plane_percent": [0.41, 0.48], "strain_along_the_growth_percent": -0.43, "mean_bonds_A": {"Al–O": 1.945, "Ga–O": 1.997, "Ga–O in tetrahedra": 1.846}, "electronic_permittivity_r2scan": 3.67, "share_of_exact_exchange": 0.272, "orbitals_of_the_edges_r2scan": {"valence": {"O 2p": 0.985, "Ga 4p": 0.006, "Ga 3d": 0.006}, "conduction": {"O 2s": 0.312, "O 2p": 0.026, "Al 3s": 0.039, "Ga 4s": 0.607, "Ga 4p": 0.015}}, "gap_eV": {"r²SCAN": 3.154, "HSE06": 4.292, "dielectric-dependent hybrid": 5.239, "that hybrid with spin–orbit coupling": 5.24}, "structure_before_relaxing_A": {"symbols": ["O", "O", "O", "O", "O", "O", "O", "O", "O", "O", "O", "O", "Al", "Ga", "Ga", "Ga", "Ga", "Ga", "Ga", "Ga"], "cell": [[5.809, 0.0, 0.0], [-2.925066, 11.899769, 0.0], [0.0, 0.0, 3.014985]], "positions": [[0.156354, 1.963462, 0.0], [2.764431, 2.05866, 0.0], [0.04208, 5.902285, 0.0], [2.841854, 5.997484, 0.0], [0.119503, 9.841109, 0.0], [2.72758, 9.936307, 0.0], [4.304387, 0.047599, 1.507493], [1.582036, 3.891225, 1.507493], [4.190113, 3.986423, 1.507493], [-1.306179, 7.913346, 1.507493], [1.301898, 8.008545, 1.507493], [-1.420453, 11.85217, 1.507493], [2.990452, 4.045922, 0.0], [-0.106518, 7.853848, 0.0], [1.356015, 1.903963, 1.507493], [1.527919, 9.995806, 1.507493], [4.354899, 1.070979, 0.0], [-1.470965, 10.82879, 0.0], [-0.008432, 4.878905, 1.507493], [2.892366, 7.020864, 1.507493]]}, "structure_after_relaxing_A": {"symbols": ["O", "O", "O", "O", "O", "O", "O", "O", "O", "O", "O", "O", "Al", "Ga", "Ga", "Ga", "Ga", "Ga", "Ga", "Ga"], "cell": [[5.809, 0.0, 0.0], [-2.925066, 11.899769, 0.0], [0.0, 0.0, 3.009877]], "positions": [[0.160487, 1.993425, 0.0], [2.79136, 2.129432, 0.0], [0.03143, 5.880489, 0.0], [2.842587, 5.92308, 0.0], [0.115785, 9.829417, 0.0], [2.735962, 9.956781, 0.0], [4.311138, 0.058715, 1.504938], [1.615019, 3.909708, 1.504938], [4.132336, 4.01775, 1.504938], [-1.324289, 7.877501, 1.504938], [1.308981, 7.993755, 1.504938], [-1.411767, 11.883042, 1.504938], [2.973799, 4.062206, 0.0], [-0.103024, 7.811971, 0.0], [1.385064, 1.917858, 1.504938], [1.520453, 10.008525, 1.504938], [4.359147, 1.108296, 0.0], [-1.46156, 10.830242, 0.0], [-0.025392, 4.829126, 1.504938], [2.881826, 6.976373, 1.504938]]}}], "superlattice": {"thicknesses_A": {"β-Al₀.₂₅Ga₁.₇₅O₃": 10.5, "β-In₀.₂₅Ga₁.₇₅O₃": 10.9}, "atoms_held": [2, 5, 9, 12, 16, 19, 22, 25, 29, 32, 36, 39, 44, 47, 50, 53, 58, 61, 64, 67, 71, 74, 78, 81, 85, 88, 93, 96, 100, 103, 107, 110, 113, 116, 121, 124, 127, 130, 135, 138], "structure_before_relaxing_A": {"symbols": ["O", "O", "O", "O", "O", "O", "O", "O", "O", "O", "O", "O", "O", "O", "O", "O", "O", "O", "O", "O", "O", "O", "O", "O", "O", "O", "O", "O", "O", "O", "O", "O", "O", "O", "O", "O", "O", "O", "O", "O", "O", "O", "Al", "Al", "Al", "Al", "Ga", "Ga", "Ga", "Ga", "Ga", "Ga", "Ga", "Ga", "Ga", "Ga", "Ga", "Ga", "Ga", "Ga", "Ga", "Ga", "Ga", "Ga", "Ga", "Ga", "Ga", "Ga", "Ga", "Ga", "O", "O", "O", "O", "O", "O", "O", "O", "O", "O", "O", "O", "O", "O", "O", "O", "O", "O", "O", "O", "O", "O", "O", "O", "O", "O", "O", "O", "O", "O", "O", "O", "O", "O", "O", "O", "O", "O", "O", "O", "O", "O", "In", "In", "In", "Ga", "Ga", "Ga", "Ga", "Ga", "Ga", "Ga", "Ga", "Ga", "Ga", "Ga", "Ga", "Ga", "Ga", "Ga", "Ga", "Ga", "Ga", "Ga", "Ga", "Ga", "Ga", "Ga", "Ga", "Ga"], "cell": [[5.809, 0.0, 0.0], [-2.925066, 11.899769, 0.0], [0.0, 0.0, 21.433622]], "positions": [[0.160487, 1.993425, 0.0], [0.160487, 1.993425, 3.009877], [0.160487, 1.993425, 6.019754], [0.160487, 1.993425, 9.029631], [2.79136, 2.129432, 3.009877], [2.79136, 2.129432, 6.019754], [2.79136, 2.129432, 9.029631], [0.03143, 5.880489, 0.0], [0.03143, 5.880489, 3.009877], [0.03143, 5.880489, 6.019754], [0.03143, 5.880489, 9.029631], [2.842587, 5.92308, 3.009877], [2.842587, 5.92308, 6.019754], [2.842587, 5.92308, 9.029631], [0.115785, 9.829417, 0.0], [0.115785, 9.829417, 3.009877], [0.115785, 9.829417, 6.019754], [0.115785, 9.829417, 9.029631], [2.735962, 9.956781, 3.009877], [2.735962, 9.956781, 6.019754], [2.735962, 9.956781, 9.029631], [4.311138, 0.058715, 1.504938], [4.311138, 0.058715, 4.514815], [4.311138, 0.058715, 7.524692], [1.615019, 3.909708, 1.504938], [1.615019, 3.909708, 4.514815], [1.615019, 3.909708, 7.524692], [1.615019, 3.909708, 10.534569], [4.132336, 4.01775, 1.504938], [4.132336, 4.01775, 4.514815], [4.132336, 4.01775, 7.524692], [-1.324289, 7.877501, 1.504938], [-1.324289, 7.877501, 4.514815], [-1.324289, 7.877501, 7.524692], [-1.324289, 7.877501, 10.534569], [1.308981, 7.993755, 1.504938], [1.308981, 7.993755, 4.514815], [1.308981, 7.993755, 7.524692], [-1.411767, 11.883042, 1.504938], [-1.411767, 11.883042, 4.514815], [-1.411767, 11.883042, 7.524692], [-1.411767, 11.883042, 10.534569], [2.973799, 4.062206, 0.0], [2.973799, 4.062206, 3.009877], [2.973799, 4.062206, 6.019754], [2.973799, 4.062206, 9.029631], [-0.103024, 7.811971, 3.009877], [-0.103024, 7.811971, 6.019754], [-0.103024, 7.811971, 9.029631], [1.385064, 1.917858, 1.504938], [1.385064, 1.917858, 4.514815], [1.385064, 1.917858, 7.524692], [1.520453, 10.008525, 1.504938], [1.520453, 10.008525, 4.514815], [1.520453, 10.008525, 7.524692], [1.520453, 10.008525, 10.534569], [4.359147, 1.108296, 0.0], [4.359147, 1.108296, 3.009877], [4.359147, 1.108296, 6.019754], [4.359147, 1.108296, 9.029631], [-1.46156, 10.830242, 3.009877], [-1.46156, 10.830242, 6.019754], [-1.46156, 10.830242, 9.029631], [-0.025392, 4.829126, 1.504938], [-0.025392, 4.829126, 4.514815], [-0.025392, 4.829126, 7.524692], [2.881826, 6.976373, 1.504938], [2.881826, 6.976373, 4.514815], [2.881826, 6.976373, 7.524692], [2.881826, 6.976373, 10.534569], [0.124388, 1.845906, 12.091577], [0.124388, 1.845906, 15.205592], [0.124388, 1.845906, 18.319607], [2.699925, 1.914198, 12.091577], [2.699925, 1.914198, 15.205592], [2.699925, 1.914198, 18.319607], [2.699925, 1.914198, -0.0], [0.081473, 5.960516, 12.091577], [0.081473, 5.960516, 15.205592], [0.081473, 5.960516, 18.319607], [2.884806, 6.1848, 12.091577], [2.884806, 6.1848, 15.205592], [2.884806, 6.1848, 18.319607], [2.884806, 6.1848, -0.0], [0.124481, 9.860143, 12.091577], [0.124481, 9.860143, 15.205592], [0.124481, 9.860143, 18.319607], [2.716073, 9.915965, 12.091577], [2.716073, 9.915965, 15.205592], [2.716073, 9.915965, 18.319607], [2.716073, 9.915965, -0.0], [4.298058, 0.012219, 10.53457], [4.298058, 0.012219, 13.648585], [4.298058, 0.012219, 16.7626], [4.298058, 0.012219, 19.876615], [1.491757, 3.828511, 13.648585], [1.491757, 3.828511, 16.7626], [1.491757, 3.828511, 19.876615], [4.354042, 3.953221, 10.53457], [4.354042, 3.953221, 13.648585], [4.354042, 3.953221, 16.7626], [4.354042, 3.953221, 19.876615], [-1.255547, 7.968567, 13.648585], [-1.255547, 7.968567, 16.7626], [-1.255547, 7.968567, 19.876615], [1.29488, 8.059449, 10.53457], [1.29488, 8.059449, 13.648585], [1.29488, 8.059449, 16.7626], [1.29488, 8.059449, 19.876615], [-1.4658, 11.780909, 13.648585], [-1.4658, 11.780909, 16.7626], [-1.4658, 11.780909, 19.876615], [2.986466, 4.070566, 12.091577], [2.986466, 4.070566, 15.205592], [2.986466, 4.070566, 18.319607], [-0.081876, 7.893461, 12.091577], [-0.081876, 7.893461, 15.205592], [-0.081876, 7.893461, 18.319607], [-0.081876, 7.893461, -0.0], [1.287049, 1.800405, 10.53457], [1.287049, 1.800405, 13.648585], [1.287049, 1.800405, 16.7626], [1.287049, 1.800405, 19.876615], [1.520232, 10.016515, 13.648585], [1.520232, 10.016515, 16.7626], [1.520232, 10.016515, 19.876615], [4.311477, 0.996902, 12.091577], [4.311477, 0.996902, 15.205592], [4.311477, 0.996902, 18.319607], [-1.484358, 10.798468, 12.091577], [-1.484358, 10.798468, 15.205592], [-1.484358, 10.798468, 18.319607], [-1.484358, 10.798468, -0.0], [0.034155, 4.96661, 10.53457], [0.034155, 4.96661, 13.648585], [0.034155, 4.96661, 16.7626], [0.034155, 4.96661, 19.876615], [2.917659, 7.170362, 13.648585], [2.917659, 7.170362, 16.7626], [2.917659, 7.170362, 19.876615]]}, "structure_after_relaxing_A": {"symbols": ["O", "O", "O", "O", "O", "O", "O", "O", "O", "O", "O", "O", "O", "O", "O", "O", "O", "O", "O", "O", "O", "O", "O", "O", "O", "O", "O", "O", "O", "O", "O", "O", "O", "O", "O", "O", "O", "O", "O", "O", "O", "O", "Al", "Al", "Al", "Al", "Ga", "Ga", "Ga", "Ga", "Ga", "Ga", "Ga", "Ga", "Ga", "Ga", "Ga", "Ga", "Ga", "Ga", "Ga", "Ga", "Ga", "Ga", "Ga", "Ga", "Ga", "Ga", "Ga", "Ga", "O", "O", "O", "O", "O", "O", "O", "O", "O", "O", "O", "O", "O", "O", "O", "O", "O", "O", "O", "O", "O", "O", "O", "O", "O", "O", "O", "O", "O", "O", "O", "O", "O", "O", "O", "O", "O", "O", "O", "O", "O", "O", "In", "In", "In", "Ga", "Ga", "Ga", "Ga", "Ga", "Ga", "Ga", "Ga", "Ga", "Ga", "Ga", "Ga", "Ga", "Ga", "Ga", "Ga", "Ga", "Ga", "Ga", "Ga", "Ga", "Ga", "Ga", "Ga", "Ga"], "cell": [[5.809, 0.0, 0.0], [-2.925066, 11.899769, 0.0], [0.0, 0.0, 21.433622]], "positions": [[0.163206, 1.915895, -0.032058], [0.165591, 1.978359, 2.994782], [0.160487, 1.993425, 6.019754], [0.163003, 1.923253, 9.035825], [2.791815, 2.127411, 2.998182], [2.79136, 2.129432, 6.019754], [2.782994, 2.104539, 9.027019], [0.054458, 5.929409, -0.005129], [0.031571, 5.883961, 3.006702], [0.03143, 5.880489, 6.019754], [0.057604, 5.932058, 9.01092], [2.836734, 5.929347, 2.998444], [2.842587, 5.92308, 6.019754], [2.848966, 5.946826, 9.063171], [0.113479, 9.835113, -0.026947], [0.113847, 9.827184, 3.003568], [0.115785, 9.829417, 6.019754], [0.116627, 9.838035, 9.031592], [2.731382, 9.963551, 2.999996], [2.735962, 9.956781, 6.019754], [2.727988, 9.93875, 9.049216], [4.30522, 0.050689, 1.483706], [4.311138, 0.058715, 4.514815], [4.309374, 0.053297, 7.524766], [1.607293, 3.908985, 1.491179], [1.615019, 3.909708, 4.514815], [1.613204, 3.909931, 7.520789], [1.563231, 3.869361, 10.420109], [4.128398, 4.037787, 1.519737], [4.132336, 4.01775, 4.514815], [4.134169, 4.029371, 7.497061], [-1.328506, 7.881226, 1.487802], [-1.324289, 7.877501, 4.514815], [-1.328917, 7.885871, 7.525007], [-1.294176, 7.919045, 10.557297], [1.310323, 8.003051, 1.489149], [1.308981, 7.993755, 4.514815], [1.311751, 8.001413, 7.522734], [-1.412651, 11.861608, 1.479499], [-1.411767, 11.883042, 4.514815], [-1.413657, 11.865081, 7.53407], [-1.437906, 11.829296, 10.573859], [2.967271, 4.055543, 0.036384], [2.972924, 4.06297, 3.017204], [2.973799, 4.062206, 6.019754], [2.967768, 4.054448, 8.970431], [-0.106716, 7.817645, 3.00192], [-0.103024, 7.811971, 6.019754], [-0.100084, 7.848585, 9.027738], [1.381452, 1.897185, 1.478954], [1.385064, 1.917858, 4.514815], [1.382075, 1.896156, 7.533386], [1.523505, 10.008468, 1.483894], [1.520453, 10.008525, 4.514815], [1.522542, 10.011249, 7.52796], [1.519087, 10.009524, 10.570548], [4.340127, 1.081467, -0.041395], [4.358563, 1.097652, 2.995709], [4.359147, 1.108296, 6.019754], [4.342697, 1.085349, 9.04583], [-1.461994, 10.831281, 3.001306], [-1.46156, 10.830242, 6.019754], [-1.472367, 10.815666, 9.045003], [-0.02785, 4.84954, 1.489306], [-0.025392, 4.829126, 4.514815], [-0.024752, 4.842174, 7.529071], [2.878197, 6.974374, 1.481017], [2.881826, 6.976373, 4.514815], [2.880421, 6.977276, 7.531096], [2.895583, 7.06646, 10.53956], [0.128399, 1.909217, 12.095518], [0.124388, 1.845906, 15.205592], [0.125064, 1.89699, 18.327643], [2.716534, 1.932465, 12.100032], [2.699925, 1.914198, 15.205592], [2.712981, 1.92938, 18.317315], [2.782885, 2.107244, -0.022612], [0.043463, 5.901369, 12.07195], [0.081473, 5.960516, 15.205592], [0.041926, 5.905304, 18.353066], [2.860171, 6.158472, 12.130971], [2.884806, 6.1848, 15.205592], [2.86009, 6.157588, 18.291124], [2.844693, 5.94806, -0.057457], [0.120404, 9.845024, 12.090562], [0.124481, 9.860143, 15.205592], [0.118138, 9.842841, 18.335966], [2.72047, 9.932552, 12.110664], [2.716073, 9.915965, 15.205592], [2.713828, 9.938146, 18.315579], [2.725146, 9.943034, -0.044249], [4.305069, 0.032048, 10.557285], [4.301494, 0.013191, 13.650624], [4.298058, 0.012219, 16.7626], [4.298912, 0.031204, 19.874916], [1.507917, 3.830654, 13.633286], [1.491757, 3.828511, 16.7626], [1.55856, 3.867345, 20.001735], [4.239406, 3.989332, 10.340645], [4.349571, 3.941188, 13.632117], [4.354042, 3.953221, 16.7626], [4.229292, 3.997651, 20.082155], [-1.253334, 7.960521, 13.648068], [-1.255547, 7.968567, 16.7626], [-1.295345, 7.913043, 19.873331], [1.299491, 8.024795, 10.557396], [1.289661, 8.053173, 13.647074], [1.29488, 8.059449, 16.7626], [1.299172, 8.023435, 19.873386], [-1.462475, 11.79652, 13.656517], [-1.4658, 11.780909, 16.7626], [-1.439107, 11.828126, 19.858809], [3.013412, 4.072604, 12.038261], [2.986466, 4.070566, 15.205592], [3.009866, 4.067332, 18.37006], [-0.090784, 7.854247, 12.087991], [-0.081876, 7.893461, 15.205592], [-0.09413, 7.858236, 18.335351], [-0.104237, 7.84722, -0.022197], [1.339533, 1.856223, 10.56383], [1.296487, 1.821639, 13.657172], [1.287049, 1.800405, 16.7626], [1.333845, 1.85744, 19.867786], [1.517161, 10.011081, 13.650731], [1.520232, 10.016515, 16.7626], [1.518086, 10.006572, 19.863272], [4.334625, 1.012558, 12.107985], [4.311477, 0.996902, 15.205592], [4.329111, 1.001834, 18.316335], [-1.475344, 10.80742, 12.107201], [-1.484358, 10.798468, 15.205592], [-1.477915, 10.804463, 18.323272], [-1.473378, 10.819502, -0.038238], [0.007779, 4.890535, 10.513233], [0.037517, 4.949171, 13.652783], [0.034155, 4.96661, 16.7626], [0.003347, 4.89368, 19.918635], [2.916124, 7.169884, 13.657946], [2.917659, 7.170362, 16.7626], [2.893472, 7.058681, 19.891102]]}}, "run_times": ["r²SCAN relaxation of a strained layer in the DFT code, 2 runs (20 atoms): 55 to 64 s each on 16 vCPUs (AMD EPYC).", "r²SCAN bands and permittivity of a strained layer in the DFT code, 2 runs (20 atoms): 321 to 416 s each on 16 vCPUs (AMD EPYC).", "r²SCAN, HSE06, dielectric-dependent hybrid and spin–orbit levels of a strained layer in the DFT code, 2 runs (20 atoms): 89 to 196 s each on 16 vCPUs (AMD EPYC, Intel Xeon).", "r²SCAN relaxation of the superlattice (140 atoms): 357 s on 16 vCPUs (Intel Xeon)."]}